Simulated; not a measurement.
{"formula": "C5H6O4S3", "space_group": "C2/c", "property": "relaxed structure and formation energy", "method": {"name": "r²SCAN+rVV10", "program": "dft", "known_error": "On molecular and organic crystals with hydrogen in our tests, none with a Hubbard U, it put 14 formation energies 0.1 eV per atom below their measured enthalpies, and made volumes 5% too small, on average. Its competing phases and elements may have used any of our builds. Put on one zero, their energies agreed within 0.13 meV per atom in nine of ten, but about one magnetic run in fifty ended in another state."}, "notes": ["The hull is built from a list of measured and predicted phases of these elements, in the same method. Most of those were relaxed by a learned potential and then loosely by DFT, which in a few left the potential's cell as it was.", "The formation energy leaves out zero-point energy, which matters with so much hydrogen.", "The cohesive energy is relative to free atoms, and not to free molecules.", "An organic compound can lie far above the hull and still keep, since its bonds change only over high barriers.", "The groups are judged by their atoms' distances, and leave out bonds to metals.", "A label such as C1 counts that element's sites, in the structure's order.", "The formation energy is relative to graphite, H₂ molecules, O₂ molecules and orthorhombic S₈.", "Our list of phases has no other structure of this formula, so none was compared.", "In a crystal of molecules, the gap in r²SCAN+rVV10 was typically 35 to 45% narrower than by G₀W₀ in our tests."], "values": {"formation_energy_eV_per_atom": -0.491, "energy_above_hull_meV_per_atom": 157, "cohesive_energy_eV_per_atom": 4.56, "band_gap_eV": 2.54, "gap_is_direct": false, "least_direct_gap_eV": 2.67, "density_g_per_cm3": 1.86, "volume_Å3_per_atom": 11.21, "magnetic_order": "none", "covalent_groups_of_non_metals_per_formula_unit": {"C5H6O4S3": 1}, "dimensions_of_bonding": 0, "is_polar": false, "nearest_neighbours_Å": {"H–O": 1.01, "C–H": 1.09, "C–O": 1.22, "C–S": 1.64}, "neighbours": {"C1": "3 S (1 at 1.64 and 2 at 1.74 Å)", "C2": "2 H at 1.09 Å (109° apart), 1 C at 1.51 Å and 1 S at 1.79 Å (C–C–S 114°)", "C3": "2 O at 1.22 and 1.31 Å (120° apart) and 1 C at 1.51 Å", "H1 and H2": "1 C at 1.09 Å", "H3": "1 O at 1.01 Å, facing 1 O at 1.56 Å (O–H···O 167°)", "O1": "1 C at 1.22 Å", "O2": "1 H at 1.01 Å and 1 C at 1.31 Å", "S1": "1 C at 1.64 Å", "S2": "2 C at 1.74 and 1.79 Å (101° apart)"}, "lowest_mixture_of_other_formulas": [{"formula": "H2O", "space_group": "R-3", "share_of_atoms": 0.5, "formation_energy_eV_per_atom": -1.067, "structure_is_from": "the Materials Project"}, {"formula": "C", "share_of_atoms": 0.25}, {"formula": "S", "share_of_atoms": 0.167}, {"formula": "CO2", "space_group": "Pa-3", "share_of_atoms": 0.083, "formation_energy_eV_per_atom": -1.384, "structure_is_from": "the Materials Project"}], "energy_above_that_mixture_meV_per_atom": 157}, "measured": ["Measured at an unlisted temperature: a = 18.899 Å, b = 5.965 Å, c = 7.565 Å and β = 92.99° (Zeng et al., Acta Crystallographica E, 2008; COD 2219713). The relaxed volume is 5.3% smaller. In the measured cell, the relaxed fractional coordinates put every atom but H within 0.07 Å of its measured place, and every H within 0.29 Å. A measured place of H is often rough, above all where it was found with X-rays, which hardly see H and put it too near the atom that it is bonded to.", "Measured: volume 11.83 Å³/atom (293 K, diffraction)."], "structure": {"cell": {"a": 18.458, "b": 5.921, "c": 7.39, "beta": 92.58}, "sites": [["C", "4e", 0, 0.1848, 0.25], ["C", "8f", 0.1355, 0.2205, 0.119], ["C", "8f", 0.1697, 0.3496, 0.2772], ["H", "8f", 0.1105, 0.3352, 0.0188], ["H", "8f", 0.1778, 0.1236, 0.0546], ["H", "8f", 0.1919, 0.406, 0.6109], ["O", "8f", 0.1715, 0.2764, 0.4323], ["O", "8f", 0.2014, 0.4589, 0.7404], ["S", "4e", 0, 0.4619, 0.25], ["S", "8f", 0.0708, 0.0136, 0.1831]], "relaxed_in": "r²SCAN+rVV10", "before_relaxation": {"source": "a measured one from the Crystallography Open Database", "space_group": "C2/c", "cell": {"a": 18.899, "b": 5.965, "c": 7.565, "beta": 92.99}, "sites": [["C", "4e", 0, 0.1889, 0.25], ["C", "8f", 0.1335, 0.2201, 0.1261], ["C", "8f", 0.1683, 0.348, 0.2796], ["H", "8f", 0.1105, 0.3263, 0.0448], ["H", "8f", 0.17, 0.1438, 0.0635], ["H", "8f", 0.187, 0.4212, 0.6434], ["O", "8f", 0.1701, 0.2803, 0.4317], ["O", "8f", 0.2001, 0.4629, 0.7431], ["S", "4e", 0, 0.4628, 0.25], ["S", "8f", 0.0695, 0.0181, 0.1889]]}}, "notes_on_the_results": {"notes": ["DFT reaches this structure both by itself and after a learned potential has taken the relaxation's first steps. No distortion of lower symmetry was looked for, except any that an order of spins or orbitals brings, so the crystal may be unstable against one.", "Its volume ends 5% smaller than in the measured structure from which it began. The calculation leaves out thermal and zero-point expansion.", "The strongest bonds, judged by their lengths, form separate C₅H₆O₄S₃ groups, and the shortest contact between those is H–O at 1.56 Å. Between atoms other than H it is O–O at 2.56 Å.", "The relaxed crystal is itself among the listed phases, and the Materials Project or the COD lists a sample in its space group.", "No moments survive from a start with parallel spins.", "The band gap is indirect, from Γ to the zone-boundary point k = (1, 0, −0.5). The least direct gap lies at a point near k = (1, 0.06, 0). Here k is in the reciprocal axes of the conventional cell."]}, "run_times": {"relaxation_and_ground_state": ["The learned potential PET-MAD, first guess at the structure, which DFT may not use (36 atoms): 37 s on 4 vCPUs (AMD EPYC).", "r²SCAN+rVV10 single point, 2 runs (36 atoms, 24 k-points, spin-polarised): 9 to 11 s each on 16 vCPUs (AMD EPYC).", "r²SCAN+rVV10 relaxation, 4 runs (36 atoms): from 6 s (15 k-points, 3 steps) to 15 s (24 k-points, 12 steps) on 16 vCPUs (AMD EPYC), summing to 45 s.", "r²SCAN+rVV10 single point with band energies, 3 runs (36 atoms, 24 k-points): from 5 s (bands at 27 k-points) to 13 s (bands at 63 k-points) on 16 vCPUs, summing to 24 s.", "Together these used 26 vCPU-minutes."]}}